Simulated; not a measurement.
{"conductor": "PtAl (B20)", "space_group": "P2_13 (198)", "shape": "a free-standing wire along [110]", "atoms_in_the_bare_cut's_repeat": "Al12Pt12", "nominal_diameter_nm_at_r²SCAN's_lattice": 0.8, "series": ["The wires of PtAl (B20) along [110]", "Conductors' bare wires of about 0.8 nm in diameter"], "about": "The ballistic conductance counts the channels that are open along the current, with the atoms at rest. It's the most that this perfect periodic structure could pass, with ideal contacts, and isn't a resistivity: a real line conducts far less once it's longer than a mean free path, and roughness can scatter its surface's states most.", "method": "Plane-wave PAW DFT in VASP, in r²SCAN, PBEsol, RPBE and PBEsol+SOC, at 450 eV, with the datasets Al and Pt, about 11 Å of vacuum and no dipole correction. The structure is r²SCAN's, and in PBEsol and RPBE it's scaled evenly to that method's own bulk volume, without being relaxed again. PBEsol+SOC adds spin–orbit coupling to PBEsol's converged potential, without further self-consistency. The self-consistent run, which gives the work function, has a Gaussian smearing of 0.06 eV, and k-points that span 60 Å or more. In its fixed potential we took the bands and their slopes at 36 k-points in r²SCAN, on a mesh that is 3 times as fine near the Fermi level. Our own script then continued each level linearly across its cell of that mesh, found the chemical potential at 300 K, and averaged the number of open channels over the electrons' energies. The bulk's values are calculated likewise, along the same direction. The nominal diameter and cross-section are those of a cylinder that holds the conductor's atoms at the bulk's mean volume for an atom. The excess energy is at 0 K, over as much of the bulk crystal as its atoms make. 1 fΩ m² is 10⁻¹⁵ Ω m², and one quantum is 77.5 µS.", "structure_found_by": "Of the round cuts of about this diameter through the crystal, we took the one that breaks the fewest bonds for its girth and keeps near the formula, by a count of bonds and not by DFT. It keeps r²SCAN's bulk lattice along its axis, in the shortest repeat. PBEsol relaxed all its atoms, both as cut and from a shaken start with no symmetry. The shaken one ended no lower, to within 8 meV, so r²SCAN then relaxed the other. Longer repeats and other packings weren't searched, so it needn't be the lowest form, and a real wire might reconstruct or break up. r²SCAN's relaxation has 0.1 eV of smearing, and k-points that span 40 Å or more. With those it also tried a start with parallel moments and one with mixed signs. No moment of 0.1 μB stayed that lowers the cell by 3 meV, so the final runs start with no spin. r²SCAN was also searched again with its final run's settings, from parallel and mixed moments, and the lowest settled state is taken if it's over 3 meV lower, in that method alone and with no further relaxation.", "tests": "Our sums gave free electrons' exact conductance within 1% in one, two and three dimensions, but they can miscount at a node or a small gap, usually upwards, unless the mesh there is very fine. Several metals' bulk conductances are within about 1% of those that a second code, our DFT code, gave by another method, and CoSi's and CuAl2's within 3%. A finer mesh moved most tested bulks' by at most about 1%. In six wires, of Cu, Ru, Mo, NiAl, CoSi and NbAs, a cutoff of 600 eV, 5 Å more vacuum or denser k-points in the self-consistent run moved r²SCAN's conductance by at most 1.3%, its excess energy by 0.2% and its work function by 0.09 eV (2%). Two other settings matter more. ", "lab_check": "The conductance hasn't been checked against measurements. The work functions missed our check, on 24 clean faces of ten elements, in films of 1.5 nm or more, against Derry, Kern and Worth's recommended values (as arXiv:1902.07811 quotes them). On average r²SCAN's were 0.28 eV (5.9%) off, PBEsol's 0.20 eV (4.2%) and RPBE's 0.41 eV (8.7%), mostly too low, where our mark was 5%. Their changes between faces were 38 to 43% off, against a mark of 35%, though about 89% had the right sign.", "results": {"r²SCAN": {"ballistic_conductance_along": {"[110]": {"in_quanta_of_2e2_over_h": 2.84, "per_area_of_the_cross_section_per_fOhm_m2": 0.437, "the_bulk's_per_fOhm_m2": 0.196, "over_the_bulk's": 2.23, "quanta_with_the_chemical_potential_shifted_by_eV": {"-0.2": 3.23, "-0.1": 2.29, "+0.1": 2.32, "+0.2": 2.27}, "conductivity_over_the_bulk's_if_all_states_had_one_lifetime": 1.1}}, "density_of_states_at_the_chemical_potential_per_eV_and_atom_of_the_conductor": 0.465, "the_bulk's_density_of_states": 0.136, "work_function_eV": 4.7, "excess_energy_eV_per_atom": 0.898, "excess_energy_per_nominal_surface_J_m2": 1.99}, "PBEsol": {"lengths_scaled_by": 0.9981, "ballistic_conductance_along": {"[110]": {"in_quanta_of_2e2_over_h": 2.81, "per_area_of_the_cross_section_per_fOhm_m2": 0.433, "the_bulk's_per_fOhm_m2": 0.203, "over_the_bulk's": 2.14, "quanta_with_the_chemical_potential_shifted_by_eV": {"-0.2": 3.32, "-0.1": 2.54, "+0.1": 2.32, "+0.2": 2.55}, "conductivity_over_the_bulk's_if_all_states_had_one_lifetime": 1.1}}, "density_of_states_at_the_chemical_potential_per_eV_and_atom_of_the_conductor": 0.476, "the_bulk's_density_of_states": 0.149, "work_function_eV": 4.72, "excess_energy_eV_per_atom": 0.938, "excess_energy_per_nominal_surface_J_m2": 2.08}, "RPBE": {"lengths_scaled_by": 1.0133, "ballistic_conductance_along": {"[110]": {"in_quanta_of_2e2_over_h": 2.67, "per_area_of_the_cross_section_per_fOhm_m2": 0.4, "the_bulk's_per_fOhm_m2": 0.226, "over_the_bulk's": 1.77, "quanta_with_the_chemical_potential_shifted_by_eV": {"-0.2": 3.27, "-0.1": 2.41, "+0.1": 2.26, "+0.2": 2.68}, "conductivity_over_the_bulk's_if_all_states_had_one_lifetime": 0.889}}, "density_of_states_at_the_chemical_potential_per_eV_and_atom_of_the_conductor": 0.496, "the_bulk's_density_of_states": 0.185, "work_function_eV": 4.54, "excess_energy_eV_per_atom": 0.74, "excess_energy_per_nominal_surface_J_m2": 1.6}, "PBEsol+SOC": {"lengths_scaled_by": 0.9981, "ballistic_conductance_along": {"[110]": {"in_quanta_of_2e2_over_h": 2.86, "per_area_of_the_cross_section_per_fOhm_m2": 0.441, "the_bulk's_per_fOhm_m2": 0.199, "over_the_bulk's": 2.21, "quanta_with_the_chemical_potential_shifted_by_eV": {"-0.2": 2.89, "-0.1": 2.32, "+0.1": 2.41, "+0.2": 1.95}, "conductivity_over_the_bulk's_if_all_states_had_one_lifetime": 1.22}}, "density_of_states_at_the_chemical_potential_per_eV_and_atom_of_the_conductor": 0.519, "the_bulk's_density_of_states": 0.167}}, "agreement_on_the_conductance_per_area": {"[110]": {"range_across_methods_as_percent_of_their_mean": 10, "it_is": "above the bulk's in every method"}}, "inside_the_wire": {"about": "In r²SCAN. The shares of the conductance along [110] weigh each state by its projections on the atoms' spheres, which favour d orbitals.", "a_bond_joins_atoms_of_the_ideal_cut_within_A": 3.12, "percent_of_the_bulk's_bonds_lost": 33, "mean_change_in_a_bond's_length_percent": -1.5, "widest_distance_across_between_nuclei_A": 6.8, "percent_of_atoms_that_lost_a_bond": 88, "percent_of_the_conductance_on_those": 92}, "structure_in_r²SCAN": {"repeat_A": [[6.8977, 0.0, 0.0]], "currents'_directions": {"[110]": [1.0, 0.0, 0.0]}, "atoms_A": [["Al", 5.751, 4.704, 8.065], ["Pt", 3.375, 5.513, 8.084], ["Al", 1.462, 4.274, 8.88], ["Pt", 1.122, 5.012, 6.418], ["Al", 3.426, 3.877, 5.966], ["Pt", 4.264, 2.838, 9.252], ["Pt", 0.639, 6.753, 9.066], ["Pt", -0.137, 2.41, 8.123], ["Pt", 5.192, 5.458, 10.413], ["Pt", 5.311, 5.455, 5.728], ["Al", 0.011, 7.273, 6.677], ["Al", 5.182, 7.504, 8.993], ["Al", 6.291, 3.1, 10.599], ["Al", 2.842, 6.486, 10.438], ["Al", 6.321, 3.163, 5.689], ["Al", 2.971, 6.552, 5.728], ["Pt", 1.026, 4.995, 11.219], ["Al", 2.471, 8.016, 8.022], ["Al", 2.38, 1.535, 8.123], ["Al", 3.32, 3.97, 11.255], ["Pt", 1.711, 2.35, 10.3], ["Pt", 1.704, 2.189, 5.93], ["Pt", 4.553, 8.11, 6.751], ["Pt", 4.448, 1.863, 6.696]]}, "run_times": ["r²SCAN relaxation of a bulk crystal, in VASP, 2 runs (8 atoms): 48 to 188 s each on 16 vCPUs (AMD EPYC).", "r²SCAN bands of a bulk crystal, in VASP (8 atoms): 1,477 s on 32 vCPUs (AMD EPYC).", "PBEsol relaxation of a bulk crystal, in VASP, 2 runs (8 atoms): 23 to 57 s each on 16 vCPUs (AMD EPYC, Intel Xeon).", "PBEsol bands of a bulk crystal, in VASP (8 atoms): 867 s on 32 vCPUs (Intel Xeon).", "RPBE relaxation of a bulk crystal, in VASP, 2 runs (8 atoms): 16 to 48 s each on 16 vCPUs (Intel Xeon).", "RPBE bands of a bulk crystal, in VASP (8 atoms): 452 s on 32 vCPUs (AMD EPYC).", "PBEsol bands with spin–orbit coupling of a bulk crystal, in VASP (8 atoms): 1,218 s on 32 vCPUs (Intel Xeon).", "PBEsol relaxation of a wire, in VASP, 2 runs (24 atoms): 490 to 820 s each on 32 vCPUs (AMD EPYC, Intel Xeon).", "r²SCAN relaxation of a wire, in VASP (24 atoms): 601 s on 32 vCPUs (AMD EPYC).", "r²SCAN single point of a wire, in VASP, 4 runs (24 atoms): 386 to 1,707 s each on 32 vCPUs (AMD EPYC, Intel Xeon).", "r²SCAN bands of a wire, in VASP (24 atoms): 1,335 s on 32 vCPUs (AMD EPYC).", "r²SCAN single point of a bulk crystal, in VASP (8 atoms): 697 s on 16 vCPUs (AMD EPYC).", "PBEsol bands of a wire, in VASP (24 atoms): 877 s on 32 vCPUs (AMD EPYC).", "PBEsol single point of a bulk crystal, in VASP (8 atoms): 498 s on 16 vCPUs (Intel Xeon).", "RPBE bands of a wire, in VASP (24 atoms): 586 s on 32 vCPUs (AMD EPYC).", "RPBE single point of a bulk crystal, in VASP (8 atoms): 300 s on 16 vCPUs (AMD EPYC).", "PBEsol bands with spin–orbit coupling of a wire, in VASP (24 atoms): 1,963 s on 32 vCPUs (AMD EPYC)."]}